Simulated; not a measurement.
{"formula": "NiSiSe", "space_group": "Pca2_1", "property": "spin–orbit splittings at the band edges", "method": {"name": "r²SCAN with spin–orbit coupling", "program": "dft", "known_error": "In our tests on 11 semiconductors with no atom heavier than tellurium, r²SCAN's split-off energies were typically 5% under the measured ones (in Carrier and Wei, arXiv:cond-mat/0403409), while its gaps are usually too narrow, and its spin splittings have had only one test against measurement (Sakano et al., arXiv:1205.3005)."}, "notes": ["The bands, and so the gap, were made self-consistent with spin–orbit coupling, with no atom moved.", "Coordinates of k are in the reciprocal axes of the conventional cell."], "caution": "The crystal's structure or ground state is in some doubt; see the notes after the results.", "structure": {"cell": {"a": 5.68, "b": 5.756, "c": 5.645}, "sites": [["Ni", "4a", 0.0101, 0.2406, 0], ["Si", "4a", 0.1196, 0.1195, 0.3787], ["Se", "4a", 0.1201, 0.6357, 0.1155]], "relaxed_in": "r²SCAN", "starting_structure": "a calculated one from the Alexandria database"}, "values": {"r²SCAN_gap_without_the_coupling_eV": 0.22, "r²SCAN_gap_with_the_coupling_eV": 0.2, "valence_top_at": "near k = (0.35, 0.35, 0)", "conduction_bottom_at": "near k = (0, 0.1, 0)", "valence_spin_splitting_meV": 33, "conduction_spin_splitting_meV": 4}, "ground_state": {"method": "r²SCAN", "program": "dft", "energy_above_hull_meV_per_atom": 202, "magnetic_order": "none"}, "notes_on_the_results": {"notes": ["Without the coupling, neither edge is a threefold level that lies clear of the other bands, so no split-off energy is given.", "Spins at the valence edge: the band's two branches lie 33 meV apart. The edge is a valley away from the k-points at which time reversal makes them meet, so it has no linear coefficient.", "Spins at the conduction edge: the band's two branches lie 4.4 meV apart. The edge lies 0.114 Å⁻¹ from Γ, where time reversal makes them meet, and 33 meV lower than the band there. That is more than the splitting, so the edge has been moved by something else, and no linear coefficient describes it. Close to Γ the band's branches part by 2αk, with α of 0.17 eV Å along [0 1 0], 0.11 along [1 0 0], and next to nothing at right angles to both, which doesn't count as the edge's.", "The remaining notes are on the crystal's structure and ground state.", "In r²SCAN, a gap as narrow as this crystal's is often half the real one, or less."]}, "run_times": {"this_property": ["r²SCAN+SOC single point with band energies (12 atoms, 96 k-points, with a search for the band edges over many further k-points): 29 s on 16 vCPUs (AMD EPYC)."]}}